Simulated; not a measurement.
{"formula": "K2U2O7", "space_group": "P2_1/c", "property": "band gap", "method": {"name": "HSE06, without phonons or spin–orbit coupling, but for the values that name the coupling", "program": "dft", "known_error": "In our three tests on gaps that end in an empty f level, HSE06 without spin–orbit coupling lay 0 to 1.1 eV above the measured optical gap."}, "notes": ["The change that spin–orbit coupling makes to the gap is from HSE06 made self-consistent with it."], "caution": "The crystal's structure or ground state is in some doubt; see the notes after the results.", "structure": {"cell": {"a": 7.02, "b": 8.006, "c": 6.972, "beta": 109.76}, "sites": [["K", "4e", 0.4941, 0.1191, 0.2287], ["U", "4e", 0.0064, 0.6228, 0.7776], ["O", "2a", 0, 0, 0], ["O", "4e", 0.0173, 0.6383, 0.1098], ["O", "4e", 0.2748, 0.1376, 0.8155], ["O", "4e", 0.2876, 0.6202, 0.8713]], "relaxed_in": "r²SCAN", "starting_structure": "a measured one from the Crystallography Open Database"}, "values": {"band_gap_eV": 3.61, "gap_type": "direct", "valence_top_at": "Γ", "conduction_bottom_at": "Γ", "least_direct_gap_eV": 3.61, "band_gap_with_spin_orbit_eV": 3.11, "least_direct_gap_with_spin_orbit_eV": 3.11}, "ground_state": {"method": "r²SCAN", "program": "dft", "energy_above_hull_meV_per_atom": 0, "band_gap_eV": 2.06, "band_gap_with_spin_orbit_eV": 1.55, "magnetic_order": "none"}, "notes_on_the_results": {"notes": ["The remaining notes are on the crystal's structure and ground state.", "Its volume ends 5% larger than in the measured structure from which it began, which is beyond the usual error.", "The crystal's relaxation began in space group P2_1 with 22 atoms in the primitive cell, and ended within 0.03 Å of the higher symmetry of space group P2_1/c."]}, "run_times": {"this_property": ["HSE06 single point with band energies (22 atoms, 36 k-points, bands at 7 k-points): 5.1 min on 16 vCPUs (AMD EPYC).", "HSE06 single point (22 atoms, 8 k-points): 67 s on 16 vCPUs (AMD EPYC).", "HSE06+SOC single point (22 atoms, 8 k-points): 7.4 min on 16 vCPUs (AMD EPYC).", "Together these used 3.6 vCPU-hours."]}}